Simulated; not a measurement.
{"formula": "La4Si3", "space_group": "I-43d", "property": "electric field gradients and quadrupole couplings", "method": {"name": "r²SCAN", "program": "dft", "known_error": "In our tests on 74 crystals, 83 quadrupole couplings of various elements lay typically 10% from the measured ones, and within 25% four times in five, though small ones can be far off."}, "notes": ["The gradients are for atoms at rest. Vzz is the tensor's principal value of largest size. A coupling is the size of eQVzz/h, for the isotope's tabulated quadrupole moment Q (Stone, IAEA, INDC(NDS)-0833, 2021)."], "caution": "Some of these results are doubtful; see the notes after them.", "values": {"sites": {"La": {"Vzz_1e21_V_per_m2": -6.59, "asymmetry": 0.0, "Vzz_axis": "along ⟨111⟩", "isotope": "139La", "quadrupole_coupling_size_MHz": 32.8, "highest_NQR_line_MHz": 7.03}, "Si": {"Vzz_1e21_V_per_m2": 1.63, "asymmetry": 0.0}}}, "structure": {"cell": {"a": 9.347}, "sites": [["La", "16c", 0.0665, 0.0665, 0.0665], ["Si", "12a", 0.375, 0, 0.25]], "relaxed_in": "r²SCAN", "starting_structure": "a calculated one, made by putting other elements into a structure from the Materials Project or the Crystallography Open Database and relaxing it with the learned potential PET-OMat"}, "ground_state": {"method": "r²SCAN", "program": "dft", "energy_above_hull_meV_per_atom": 0, "magnetic_order": "none"}, "notes_on_the_results": {"notes": ["Among the atoms of La, Vzz lies along 4 different directions.", "At Si, a coarser mesh of k-points may change the gradient by up to a quarter, or by 0.04 × 10²¹ V/m² where it is small.", "The remaining notes are on the crystal's structure and ground state.", "The ground state's bands, in r²SCAN, touch or overlap only slightly, and that functional can close a real gap."]}, "run_times": {"this_property": ["r²SCAN single point with electric field gradients, 2 runs (14 atoms): 16 s (6×6×6 k-mesh) and 30 s (8×8×8 k-mesh) on 4 vCPUs (AMD EPYC)."]}}